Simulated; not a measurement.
{"material": "P6₃/mmc BN(0001) on Fm-3m TiN(100)", "what": "A dielectric film's permittivity, and the inverse capacitance of its ideal interface, calculated in r²SCAN+rVV10", "check_against_measurements": "The interface capacitance from this method failed its check against measurements, so it is only an ideal, abrupt interface's and shouldn't be taken for a real device's. On six measured capacitors it did worse than guessing, being about 60 m²/F too low for two of amorphous Al₂O₃, for which sapphire stood in, and from 7 too low to 9 too high for the others. The permittivities were far better than guessing, but also missed the bars that were set beforehand: the static one through a few crystals with soft modes, and the electronic one narrowly.", "cell": {"method": "Both lattices are from r²SCAN+rVV10 in VASP, and the electrode is strained to fit the film. This is the pair's smallest fit, whose faces needn't be those that would grow. The learned potential PET-MAD, with D3's dispersion, relaxed 32 placings and chose the endings and how the two lie. r²SCAN+rVV10 in our DFT code then relaxed the stack to 0.01 eV/Å, within any symmetry that it nearly had, and with the electrode's last 3 Å held where that potential left it. The DFT runs have no spin. It wasn't searched for unstable modes, and nothing tests whether the two would react.", "film": {"bulk_lattice_lengths_A": [2.502, 2.502, 6.471], "atoms": 80, "thickness_between_outer_atoms_A": 23.1, "plane_at_the_interface_before_relaxing": "5 B and 5 N"}, "electrode": {"bulk_lattice_lengths_A": [4.233, 4.233, 4.233], "atoms": 30, "thickness_between_outer_atoms_A": 8.5, "plane_at_the_interface_before_relaxing": "3 Ti and 3 N", "strain_in_the_plane": "+2.4% and −1.5%"}, "shortest_distance_across": "2.96 Å, from the electrode's N to the film's B"}, "definitions": "The permittivity is along the film's normal. For a film of thickness t, 1/C per area is t/(ε ε₀) plus this one interface's inverse capacitance, and a capacitor's other interface adds its own. t counts from where the film would begin if all its atoms had the density of its middle, and each Å by which that plane is moved into the film adds 11.29/ε m²/F. A negative value only means that the film acts thinner than t. The added oxide thickness is the same quantity in Å of SiO₂. The electrode's imperfect screening is included. A small part of that, the Fermi level's rise within its bands, was worked out from its levels outside the program. Here t counts from 1.33 Å above the electrode's highest atom. Our DFT code's own output counts t from the input's dielectric_boundary, midway between the two sides, and lacks that small part, so it prints another value.", "with_relaxed_ions": {"method": "r²SCAN+rVV10, on 6×4 k-points with 0.15 eV of Gaussian smearing. A charged sheet over the film draws in 3×10¹² electrons per cm², and the values come from a straight line through the potential's change in the film. The ions relax in its field, at 0 K, with the film free along its normal and in shear but clamped in its plane. Constant forces cancel those that the first relaxation left.", "program": "Our DFT code (PAW, 500 eV)", "known_error": "The permittivity was a median of 4% from measurements at room temperature, on 39 crystals, but four of the five measured above 30 came out 18 to 110% too high. The inverse capacitance failed its check, and in trials on about 40 stacks a thicker film, a tighter relaxation or an electrode's finer k-mesh moved it by up to 0.8 m²/F, but for one that then fell into another structure.", "errors_from_the_lines_bend_and_any_leak_alone": {"permittivity": 0.004, "inverse_capacitance_m2_per_F": 0.05}, "static_permittivity": 3.25, "inverse_interface_capacitance_m2_per_F": 0.3, "added_oxide_thickness_A": 0.1}, "with_frozen_ions": {"method": "r²SCAN+rVV10, on 6×4 k-points with 0.15 eV of Gaussian smearing. A charged sheet over the film draws in 3×10¹² electrons per cm², and the values come from a straight line through the potential's change in the film. The ions are frozen.", "program": "Our DFT code (PAW, 500 eV)", "known_error": "The permittivity was 5% too high on average, against 36 measured crystals. This inverse capacitance wasn't compared with measurements. A k-mesh twice as fine moved it by up to 0.3 m²/F on ten electrodes. VASP repeated it within 0.5 on five of the six stacks that had a value in both codes.", "errors_from_the_lines_bend_and_any_leak_alone": {"permittivity": 0.002, "inverse_capacitance_m2_per_F": 0.05}, "electronic_permittivity": 2.73, "inverse_interface_capacitance_m2_per_F": 0.9, "added_oxide_thickness_A": 0.3}, "bulk_crystal": {"method": "The dielectric response of the film's bulk crystal in r²SCAN+rVV10, along the film's normal, at 0 K and in a fixed cell", "program": "our DFT code", "known_error": "Against measurements, the electronic value was 5% too high on average (41 crystals). The static one was a median of 5% off (43), but up to 60% too high where a mode is soft, and over three times too high in rutile.", "pressure_at_this_lattice_GPa": -0.4, "static_permittivity": 3.34, "electronic_permittivity": 2.77}, "structure": {"about": "As relaxed above. The first 80 atoms are the film's.", "cell_in_the_plane_A": [[0.0, 4.334], [-6.256, -2.167]], "symbols": "B N B N B N B N B N B N B N B N B N B N B N B N B N B N B N B N B N B N B N B N B N B N B N B N B N B N B N B N B N B N B N B N B N B N B N B N B N B N B N B N Ti N Ti N Ti N Ti N Ti N Ti N Ti N Ti N Ti N Ti N Ti N Ti N Ti N Ti N Ti N", "positions_A": "-4.93 2.00 40.39; -3.68 1.28 40.40; -3.67 1.27 37.11; -4.92 1.99 37.11; -4.92 1.98 33.83; -3.67 1.26 33.83; -3.66 1.23 30.56; -4.91 1.96 30.56; -4.91 1.91 27.29; -3.66 1.19 27.29; -3.67 1.14 24.03; -4.92 1.87 24.03; -4.92 1.83 20.76; -3.67 1.11 20.76; -3.67 1.11 17.38; -4.94 1.82 17.37; -2.43 2.00 40.39; -1.18 1.28 40.40; -1.17 1.27 37.11; -2.42 1.99 37.11; -2.41 1.98 33.83; -1.16 1.26 33.83; -1.16 1.23 30.56; -2.41 1.96 30.56; -2.41 1.91 27.29; -1.16 1.19 27.29; -1.16 1.14 24.03; -2.41 1.87 24.03; -2.42 1.83 20.76; -1.17 1.11 20.77; -1.17 1.09 17.59; -2.42 1.82 17.52; -3.68 -0.17 40.39; -2.43 3.44 40.40; -2.42 3.44 37.11; -3.67 -0.17 37.11; -3.67 -0.18 33.83; -2.41 3.43 33.83; -2.41 3.40 30.56; -3.66 -0.21 30.56; -3.66 -0.26 27.29; -2.41 3.36 27.29; -2.41 3.31 24.03; -3.67 -0.30 24.03; -3.67 -0.33 20.76; -2.42 3.28 20.76; -2.42 3.27 17.50; -3.67 -0.34 17.34; -6.18 -0.17 40.39; -4.93 -0.89 40.40; -4.92 -0.89 37.11; 0.08 1.99 37.11; 0.09 1.98 33.83; -4.92 -0.91 33.83; -4.91 -0.93 30.56; 0.09 1.96 30.56; 0.09 1.91 27.29; -4.91 -0.98 27.29; -4.92 -1.02 24.03; 0.09 1.87 24.03; 0.08 1.83 20.76; -4.92 -1.06 20.76; -4.93 -1.06 17.40; 0.08 1.82 17.55; -1.18 4.17 40.39; -6.18 1.28 40.40; 0.08 3.44 37.11; -1.17 4.16 37.11; -1.16 4.15 33.83; 0.09 3.43 33.83; 0.09 3.40 30.56; -1.16 4.12 30.56; -1.16 4.08 27.29; 0.09 3.36 27.29; 0.09 3.31 24.03; -1.16 4.03 24.03; -1.17 4.00 20.76; 0.08 3.28 20.76; 0.07 3.27 17.52; -1.17 3.99 17.63; -1.27 1.77 6.18; -1.27 -0.39 6.00; -1.27 -0.39 8.17; -1.27 1.77 8.16; -1.27 1.77 10.27; -1.27 -0.40 10.28; -1.27 -0.40 12.39; -1.27 1.77 12.38; -1.27 1.77 14.37; -1.27 -0.40 14.53; -5.44 1.77 6.18; -5.44 -0.39 6.00; -5.44 -0.39 8.17; -5.44 1.77 8.16; -5.44 1.77 10.27; -5.44 -0.40 10.27; -5.43 -0.40 12.38; -5.44 1.77 12.38; -5.43 1.77 14.39; -5.44 -0.40 14.52; -3.35 -0.40 6.18; -3.35 1.77 6.00; -3.35 1.77 8.17; -3.35 -0.40 8.16; -3.35 -0.40 10.26; -3.35 1.77 10.27; -3.35 1.77 12.38; -3.35 -0.40 12.38; -3.36 -0.40 14.39; -3.35 1.77 14.51"}, "run_times": ["structure search with the learned potential PET-MAD and D3 (110 atoms): 327 s on 16 vCPUs (AMD EPYC).", "r²SCAN+rVV10 relaxation of the stack in our DFT code (110 atoms): 419 s on 16 vCPUs (AMD EPYC).", "r²SCAN+rVV10 gating of the stack with frozen ions in our DFT code (110 atoms): 313 s on 16 vCPUs (AMD EPYC).", "r²SCAN+rVV10 gating of the stack with relaxed ions in our DFT code (110 atoms): 664 s on 32 vCPUs (AMD EPYC).", "r²SCAN+rVV10 dielectric response of the bulk crystal in our DFT code (4 atoms): 15 s on 16 vCPUs (AMD EPYC)."]}